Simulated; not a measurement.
{"formula": "Ba2LaAsO6", "space_group": "Fm-3m", "property": "electric field gradients and quadrupole couplings", "method": {"name": "r²SCAN", "program": "dft", "known_error": "In our tests on 74 crystals, 83 quadrupole couplings of various elements lay typically 10% from the measured ones, and within 25% four times in five, though small ones can be far off."}, "notes": ["The gradients are for atoms at rest. Vzz is the tensor's principal value of largest size. A coupling is the size of eQVzz/h, for the isotope's tabulated quadrupole moment Q (Stone, IAEA, INDC(NDS)-0833, 2021).", "The remaining notes are on the crystal's structure and ground state.", "The gap in r²SCAN is typically 20 to 30% too narrow, by our tests."], "structure": {"cell": {"a": 8.411}, "sites": [["Ba", "8c", 0.25, 0.25, 0.25], ["La", "4a", 0, 0, 0], ["As", "4b", 0.5, 0.5, 0.5], ["O", "24e", 0.2793, 0, 0]], "relaxed_in": "r²SCAN", "starting_structure": "a calculated one from the Alexandria database"}, "values": {"sites": {"Ba": {"Vzz_1e21_V_per_m2": 0.0}, "La": {"Vzz_1e21_V_per_m2": 0.0}, "As": {"Vzz_1e21_V_per_m2": 0.0}, "O": {"Vzz_1e21_V_per_m2": 8.44, "asymmetry": 0.0, "Vzz_axis": "along ⟨100⟩ (towards a neighbouring As)", "isotope": "17O", "quadrupole_coupling_size_MHz": 5.22, "highest_NQR_line_MHz": 1.57}}}, "ground_state": {"method": "r²SCAN", "program": "dft", "energy_above_hull_meV_per_atom": 78, "magnetic_order": "none"}, "notes_on_the_results": {"notes": ["By Löwdin's projections, O's p orbital along the axis of Vzz holds 1.50 electrons, and the two across it 1.74 each on average. These counts move charge from anions to cations, so they compare only between sites with like neighbours, and to about 0.03 electron. They can explain a change of tens of percent in a gradient, but no smaller one."]}, "run_times": {"this_property": ["r²SCAN single point with electric field gradients (10 atoms, 7×7×7 k-mesh): 7 s on 4 vCPUs (AMD EPYC).", "r²SCAN single point (10 atoms, 7×7×7 k-mesh): 4 s on 4 vCPUs (AMD EPYC).", "Together these used 44 vCPU-seconds."]}}